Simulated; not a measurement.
{"formula": "C12H18Co3N4O18", "space_group": "P-1", "property": "orbital make-up of the electronic states", "method": {"name": "r²SCAN+U+rVV10 (U = 2.3 eV on Co), with Löwdin's projections of the states", "program": "our DFT code", "known_error": "In our tests on eleven compounds of Cr to Ni, VASP's U, which acts on other orbitals than our DFT code's, gave the d states 1 to 9 points more of the valence edge, in one made the lowest empty state another band's, and moved the d states' centre up by up to 0.4 eV and the anion's p down by up to 0.6 in the five where those were compared, while another choice of orbitals often changes a share by 10 to 60% of itself."}, "notes": ["Our DFT code projects the states on free atoms' orbitals, made orthogonal by Löwdin's method, and our own script averages over energy, so counts and shares are approximate.", "A shell's centre is the mean energy of the middle 80% of its filled states, over all its element's atoms, and its marks are the means around their 10% and 90% points. Its count includes its share of the bonds, so a formally empty shell has one too.", "What a shell has below the lowest energy that is counted, as in the 2s bands of N, O and F, is left out, so its count can be short.", "Energies are from the valence-band top, and states are counted down to −12 eV. A shell may have gaps between its marks, so its centre is a mean and needn't be a level. Weight in a distant band can pull a mark far out, and the centre too.", "The U lowers the filled states of the shell that it acts on and raises the empty ones, so these figures depend on its size.", "The shares of the highest filled and the lowest empty state are means over any states that are degenerate with them. Those within 0.3 eV can differ, since a flatter band nearby can outweigh that state.", "The rest of the states lies in shells that aren't named, such as most elements' outer s, or in no orbital, as between the atoms. Most metals' empty p shells aren't projected on, so their neighbours' counts and shares take in part of that weight.", "The remaining notes are on the crystal's structure and ground state.", "In our tests on oxides, the gap in r²SCAN with a U missed measured ones by 0.5 eV on average, and was about as often too wide as too narrow.", "r²SCAN+U+rVV10 can choose the wrong magnetic order, or give one to a crystal that really has none."], "caution": "The crystal's structure or ground state is in some doubt; see the notes after the results.", "values": {"filled_shells": {"N 2p": {"electrons_per_atom": 3.7, "centre_eV": -4.63, "lower_mark_eV": -9.8, "upper_mark_eV": -1.0}, "H 1s": {"electrons_per_atom": 0.4, "centre_eV": -7.44, "lower_mark_eV": -8.9, "upper_mark_eV": -4.4}, "Co 3d": {"electrons_per_atom": 7.2, "centre_eV": -2.31, "lower_mark_eV": -5.3, "upper_mark_eV": -0.4}, "C 2p": {"electrons_per_atom": 2.1, "centre_eV": -5.86, "lower_mark_eV": -9.8, "upper_mark_eV": -1.8}, "O 2p": {"electrons_per_atom": 4.9, "centre_eV": -4.13, "lower_mark_eV": -8.1, "upper_mark_eV": -1.3}}, "shares_within_0.3_eV_of_the_valence_band_top_percent": {"Co 3d": 44, "O 2p": 25, "N 2p": 16, "C 2p": 10, "the rest": 4}, "shares_within_0.3_eV_of_the_conduction_band_bottom_percent": {"C 2p": 47, "N 2p": 31, "O 2p": 17, "Co 3d": 2, "H 1s": 1, "the rest": 3}, "shares_of_the_highest_filled_state_percent": {"Co 3d": 53, "O 2p": 22, "N 2p": 11, "C 2p": 11, "the rest": 1}, "shares_of_the_lowest_empty_state_percent": {"C 2p": 47, "N 2p": 32, "O 2p": 17, "Co 3d": 1, "the rest": 3}, "other_spins_edge_below_the_valence_band_top_eV": 0.18, "other_spins_edge_above_the_conduction_band_bottom_eV": 0.01, "top_and_bottom_have_opposite_spins": true}, "structure": {"cell": {"a": 7.289, "b": 8.883, "c": 9.07, "alpha": 113.23, "beta": 109.11, "gamma": 96.97}, "sites": [["N", "2i", 0.0858, 0.1799, 0.2623], ["N", "2i", 0.097, 0.2762, 0.5493], ["H", "2i", 0.2212, 0.6621, 0.2254], ["H", "2i", 0.2127, 0.8136, 0.176], ["H", "2i", 0.3071, 0.8618, 0.9888], ["H", "2i", 0.326, 0.6027, 0.5109], ["H", "2i", 0.3898, 1.0126, 0.1915], ["H", "2i", 0.3067, 0.9446, 0.6341], ["H", "2i", 0.3868, 0.8767, 0.4916], ["H", "2i", 0.486, 0.2739, 0.9601], ["H", "2i", 0.5187, 0.3775, 0.8609], ["Co", "1a", 0, 0, 0], ["Co", "2i", 0.1135, 0.2511, 0.7758], ["C", "2i", 0.0323, 0.15, 0.381], ["C", "2i", 0.1903, 0.3374, 0.3088], ["C", "2i", 0.1955, 0.4336, 0.591], ["C", "2i", 0.2333, 0.3608, 0.1663], ["C", "2i", 0.2404, 0.5669, 0.7752], ["C", "2i", 0.2477, 0.4734, 0.4741], ["O", "2i", 0.0842, 0.9926, 0.6655], ["O", "2i", 0.1554, 0.2305, 0.015], ["O", "2i", 0.1822, 0.7687, 0.2516], ["O", "2i", 0.1696, 0.517, 0.8633], ["O", "2i", 0.2679, 0.9374, 0.081], ["O", "2i", 0.344, 0.7162, 0.8283], ["O", "2i", 0.3373, 0.5032, 0.2043], ["O", "2i", 0.4174, 0.9013, 0.6127], ["O", "2i", 0.4228, 0.2849, 0.8536]], "relaxed_in": "r²SCAN+U+rVV10 (U = 2.3 eV on Co)", "starting_structure": "a measured one from the Crystallography Open Database"}, "ground_state": {"method": "r²SCAN+U+rVV10", "program": "our DFT code", "energy_above_hull_meV_per_atom": 107, "magnetic_order": "ferrimagnetic", "kind_of_order_is_decided_in_this_method": false}, "notes_on_the_results": {"notes": ["The remaining notes are on the crystal's structure and ground state.", "The magnetic order is undecided, since the lowest states are too close to rank with confidence.", "The electrons with a U may settle in several states, and this is the lowest that a search found in this cell."]}, "run_times": {"this_property": ["Our DFT code, r²SCAN+U+rVV10 single point with density of states (55 atoms, 4×4×4 k-mesh, 504-point k-mesh for the density of states, spin-polarised): 10 min on 16 vCPUs (Intel Xeon)."]}}